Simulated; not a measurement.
{"formula": "Tl2Sr(SeO4)2", "space_group": "R-3m", "property": "quasiparticle band gap", "method": {"name": "G₀W₀ from r²SCAN, without phonons or spin–orbit coupling, but for the values that name the coupling", "program": "dft", "known_error": "In our tests on nine simple compounds of Tl, Pb or Bi, G₀W₀ from r²SCAN was 0.3 eV too wide on average with spin–orbit coupling."}, "notes": ["For the gap with spin–orbit coupling, each band edge is moved as the coupling moves it in r²SCAN.", "Excitons absorb light below this gap: by some tens of meV in a covalent semiconductor, by up to several tenths of an eV in an oxide, and by 1 to 4 eV where molecular ions or separate groups, such as NO₂⁻ or VO₄³⁻, hold them.", "The DFT code gives the quasiparticle levels, and our own scripts extrapolate them in plane waves and k-points and interpolate them onto a denser mesh of k-points.", "Coordinates of k are in the reciprocal axes of the conventional cell."], "values": {"band_gap_eV": 6.43, "gap_type": "indirect", "valence_top_at": "zone-boundary point k = (0, 0.5, 1)", "conduction_bottom_at": "zone-boundary point k = (0, 0, 1.5)", "least_direct_gap_eV": 6.74, "least_direct_gap_at": "zone-boundary point k = (0, 0, 1.5)", "numerical_error_eV": 0.06, "quasiparticle_weight_at_valence_top": 0.8, "quasiparticle_weight_at_conduction_bottom": 0.83, "gap_between_the_same_states_in_r²SCAN_eV": 4.24, "gap_between_the_same_states_with_bare_exchange_eV": 12.6, "band_gap_with_spin_orbit_eV": 6.37, "least_direct_gap_with_spin_orbit_eV": 6.67}, "structure": {"cell": {"a": 5.749, "c": 22.287}, "sites": [["Tl", "6c", 0, 0, 0.2017], ["Sr", "3a", 0, 0, 0], ["Se", "6c", 0, 0, 0.3954], ["O", "6c", 0, 0, 0.3216], ["O", "18h", 0.1566, 0.8434, 0.5802]], "relaxed_in": "r²SCAN", "starting_structure": "a calculated one from the Materials Cloud three-dimensional crystals database, as copied in the data set Massive Atomic Diversity"}, "ground_state": {"method": "r²SCAN", "program": "dft", "energy_above_hull_meV_per_atom": 0, "band_gap_eV": 4.24, "band_gap_with_spin_orbit_eV": 4.17, "magnetic_order": "none"}, "notes_on_the_results": {"notes": ["On 32 k-points, with the screening and the empty bands cut off at 100 eV, G₀W₀'s gap is an unconverged 6.38 eV. Extrapolating the mesh, from 16 and 32 points, changes that by 0.00 eV. Extrapolating the basis, by runs with harder PAW files and cutoffs of up to 260 eV on a coarser mesh, and by a remainder that is fitted to higher cutoffs in small cells, changes it by +0.06 eV. The numerical error is about ±0.06 eV, mostly from the basis."]}, "run_times": {"this_property": ["G₀W₀@r²SCAN quasiparticle energies with their ground state, 5 runs (13 atoms): from 8 s (4 k-points, 541 bands, 100 eV screening cutoff) to 27 s (32 k-points, 541 bands, 100 eV screening cutoff) on 4 vCPUs (AMD EPYC), summing to 81 s.", "G₀W₀@r²SCAN quasiparticle energies with their ground state (13 atoms, 4 k-points, 2,090 bands, 260 eV screening cutoff): 18 s on 16 vCPUs (AMD EPYC).", "r²SCAN single point with band energies, 2 runs (13 atoms, 49 k-points): 6 s (bands at 1 k-point) and 7 s (bands at 4 k-points) on 4 vCPUs (AMD EPYC).", "r²SCAN+SOC single point with band energies (13 atoms, 49 k-points, with a search for the band edges over many further k-points): 10 s on 16 vCPUs (AMD EPYC).", "Together these used 14 vCPU-minutes."]}}